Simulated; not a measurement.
{"formula": "CuFe2(PO4)3", "space_group": "C2/c", "property": "relaxed structure and formation energy", "method": {"name": "r²SCAN+U (U = 3 eV on Cu and 2.5 eV on Fe)", "program": "dft", "known_error": "On oxides, oxysalts and halides of mono- and divalent Cu in our tests, each left out of the fit of its elements' energies, it missed measured formation enthalpies by 0.02 eV per atom on average. Its competing phases and elements may have used any of our builds. Put on one zero, their energies agreed within 0.13 meV per atom in nine of ten, but about one magnetic run in fifty ended in another state."}, "notes": ["A learned potential took the relaxation's first steps, and DFT finished it. No distortion of lower symmetry was looked for, except any that an order of spins or orbitals brings, so the crystal may be unstable against one.", "The hull is built from a list of measured and predicted phases of these elements, in the same method. Most of those were relaxed by a learned potential and then loosely by DFT, which in a few left the potential's cell as it was.", "The energies of the metals with a U, and of O₂, F₂ and Cl₂, each have a shift that is fitted to measured formation enthalpies.", "The states at the Fermi level are averaged over about 0.1 eV.", "A label such as P1 counts that element's sites, in the structure's order.", "The formation energy is relative to Cu's fitted energy, Fe's fitted energy, black P (measured enthalpies usually start from red P or else from white P, which lies higher) and O₂'s fitted energy.", "r²SCAN+U can choose the wrong magnetic order, or give one to a crystal that really has none.", "With a U, an order of the d orbitals can distort a crystal far more than it really does."], "caution": "Some of these results are doubtful; see the notes after them.", "values": {"formation_energy_eV_per_atom": -1.971, "energy_above_hull_meV_per_atom": 82, "band_gap_eV": 0.0, "states_at_fermi_level_per_eV_per_atom": 0.26, "unenhanced_sommerfeld_coefficient_mJ_per_K2_per_mol_of_atoms": 0.6, "density_g_per_cm3": 3.54, "volume_Å3_per_atom": 11.99, "magnetic_order": "ferrimagnetic", "kind_of_order_is_decided_in_this_method": true, "net_moment_μB_per_formula_unit": 8.1, "dimensions_of_bonding": 3, "is_polar": false, "nearest_neighbours_Å": {"P–O": 1.51, "Fe–O": 1.9, "Cu–O": 2.04}, "neighbours": {"Cu": "6 O (4 at 2.04 and 2 at 2.35 Å)", "Fe": "6 O at 1.90 to 2.14 Å [FeO₆ octahedron, uneven bonds, angles 73 to 102°]", "P1 and P2": "4 O at 1.51 to 1.55 Å", "O1, O2 and O4": "1 P at 1.51 to 1.53 Å and 1 Fe at 1.90 to 1.93 Å (P–O–Fe 150 to 153°)", "O3 and O5": "1 P at 1.55 Å, 1 Cu at 2.04 Å and 1 Fe at 2.08 to 2.14 Å", "O6": "1 P at 1.54 Å, 1 Fe at 1.95 Å (P–O–Fe 133°) and 1 Cu at 2.35 Å"}, "shortest_distances_of_other_pairs_Å": {"Cu–Fe": 2.97}, "lowest_mixture_of_other_formulas": [{"formula": "Cu3Fe4(PO4)6", "space_group": "P-1", "share_of_atoms": 0.514, "formation_energy_eV_per_atom": -2.05, "structure_is_from": "OQMD"}, {"formula": "CuFe2(P2O7)2", "space_group": "P2_1/c", "share_of_atoms": 0.292, "formation_energy_eV_per_atom": -2.174, "structure_is_from": "the Materials Project"}, {"formula": "FePO4", "space_group": "P-1", "share_of_atoms": 0.167, "formation_energy_eV_per_atom": -2.197, "structure_is_from": "the Materials Project"}, {"formula": "O2", "share_of_atoms": 0.028}], "energy_above_that_mixture_meV_per_atom": 82}, "structure": {"cell": {"a": 14.239, "b": 8.524, "c": 8.719, "beta": 125.34}, "sites": [["Cu", "4c", 0.25, 0.25, 0], ["Fe", "8f", 0.1068, 0.2484, 0.1469], ["P", "4e", 0, 0.9539, 0.25], ["P", "8f", 0.15, 0.4049, 0.5357], ["O", "8f", 0.035, 0.3582, 0.4984], ["O", "8f", 0.0558, 0.0535, 0.179], ["O", "8f", 0.0961, 0.1504, 0.9114], ["O", "8f", 0.1608, 0.3531, 0.3809], ["O", "8f", 0.1713, 0.4156, 0.0573], ["O", "8f", 0.236, 0.3283, 0.7291]], "relaxed_in": "r²SCAN+U (U = 3 eV on Cu and 2.5 eV on Fe)", "before_relaxation": {"source": "a calculated one from the Materials Project", "space_group": "R-3c", "cell": {"a": 8.618, "c": 20.699}, "sites": [["Cu", "6b", 0, 0, 0], ["Fe", "12c", 0, 0, 0.1443], ["P", "18e", 0.2959, 0, 0.25], ["O", "36f", 0.0086, 0.2019, 0.3111], ["O", "36f", 0.0152, 0.1799, 0.9249]]}}, "notes_on_the_results": {"notes": ["The crystal's relaxation began in space group R-3c with 36 atoms in the primitive cell, and didn't keep that symmetry.", "Through its 6 O, Cu shares faces with 2 Fe, and corners with 6 P. Through its 6 O, Fe shares a face with 1 Cu, and corners with 6 P. Through its 4 O, each P shares corners with 2 Cu and 4 Fe.", "The FePO₄ in the mixture lies 17 meV per atom below a measured form, which is in space group P3_121 (COD 1518115).", "No other structure of this formula was found to lie lower.", "Occupations of the d shells' natural orbitals, out of 1 for each spin, with U = 3 eV on Cu and 2.5 eV on Fe: Cu, majority 1.00 × 2, 0.99 × 3 and minority 1.00 × 3, 0.96, 0.28; Fe, majority 1.00, 0.99 × 3, 0.94 and minority 0.24, 0.21, 0.13, 0.11, 0.08.", "The electrons with a U may settle in several states, and this is the lowest that a search found in this cell. The orbitals with a U have less symmetry than the starting structure, and the atoms were free to follow.", "Its Fermi level lies about 0.4 eV below a gap of about 1.4 eV, with 2 holes between them for every 36 atoms.", "The crystal comes out as a metal with its U, which suits insulators: a U favours moments, and an order of charges or orbitals that would open a gap can be missed."]}, "run_times": {"relaxation_and_ground_state": ["The learned potential PET-OMat, first guess at the structure, which DFT may not use (36 atoms): 13 s on 4 vCPUs (AMD EPYC).", "r²SCAN+U single point (36 atoms, 3×3×3 k-mesh, spin-polarised): 55 s on 4 vCPUs (AMD EPYC).", "r²SCAN+U single point (36 atoms, 48 k-points, spin-polarised, light settings): 68 s on 16 vCPUs (AMD EPYC).", "r²SCAN+U search for the lowest filling of the orbitals, 3 runs (36 atoms, spin-polarised, light settings): from 35 s to 8.1 min (both of those: 9 k-points) on 4 vCPUs (AMD EPYC), summing to 11 min.", "r²SCAN+U single point, 5 runs (36 atoms, 3×3×3 k-mesh, spin-polarised): 37 to 45 s each on 4 vCPUs (AMD EPYC), summing to 3.4 min.", "r²SCAN+U single point, 29 runs: from 9 s (36 atoms, 24 k-points, spin-polarised) to 3.3 min (36 atoms, 192 k-points, spin-polarised) on 16 vCPUs (AMD EPYC), summing to 23 min.", "r²SCAN+U relaxation, 7 runs (36 atoms, spin-polarised): from 63 s (105 k-points, 7 steps) to 5.0 min (105 k-points, 12 steps) on 16 vCPUs (AMD EPYC), summing to 19 min.", "r²SCAN+U single point with band energies, 2 runs (36 atoms, 192 k-points, spin-polarised): 41 s (bands at 5 k-points) and 1.8 min (bands at 150 k-points) on 16 vCPUs (AMD EPYC).", "Together these used 13 vCPU-hours."]}}